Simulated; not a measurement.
{"formula": "Fr2AgBi", "space_group": "Cmcm", "property": "effective masses", "method": {"name": "r²SCAN+rVV10 without spin–orbit coupling or phonons, as the bare bands' conductivity masses, averaged over each edge's carriers at 300 K", "program": "The DFT code and BoltzTraP2 26.3.1", "known_error": "Without spin–orbit coupling, masses in compounds of Tl, Pb, Bi, Po or At can be far off, and in our tests on two lead chalcogenides were about four times the measured ones or more."}, "notes": ["A carrier's mass is the harmonic mean over directions.", "The distance to the next band is the least at one k-point, among the states within 0.1 eV of the edge.", "Spin–orbit coupling on its heavy atoms can change the masses markedly.", "Coordinates of k are in the reciprocal axes of the conventional cell.", "The remaining notes are on the crystal's structure and ground state.", "Nearly all the compounds of Fr from which the hull is built are copies of like elements' compounds, so a missing competing phase is likelier than usual.", "With spin–orbit coupling a gap in r²SCAN+rVV10 is usually too narrow, so it needn't be nearer the real one than the gap without."], "caution": "Some of these results are doubtful; see the notes after them.", "values": {"electron_mass_mₑ": 0.17, "electron_masses_by_direction_mₑ": {"along c": 0.16, "along b": 0.17, "along a": 0.17}, "electron_density_of_states_mass_mₑ": 0.16, "effective_density_of_conduction_states_at_300_K_per_cm3": 1.7e+18, "conduction_bottom_at": "Γ", "distance_to_the_next_conduction_band_eV": 0.51, "hole_mass_mₑ": 2.0, "hole_masses_by_direction_mₑ": {"along a": 1.4, "along c": 2.2, "along b": 3.2}, "hole_density_of_states_mass_mₑ": 3.3, "effective_density_of_valence_states_at_300_K_per_cm3": 1.5e+20, "valence_top_at": "Γ", "distance_to_the_next_valence_band_eV": 0.09}, "structure": {"cell": {"a": 11.961, "b": 8.454, "c": 7.02}, "sites": [["Fr", "8g", 0.1691, 0.3356, 0.25], ["Ag", "4a", 0, 0, 0], ["Bi", "4c", 0, 0.7474, 0.25]], "relaxed_in": "r²SCAN+rVV10", "starting_structure": "a guess, made by putting other elements into another crystal's structure, with its cell estimated from like compounds, by learned potentials and a fit to DFT's volumes"}, "ground_state": {"method": "r²SCAN+rVV10", "program": "dft", "energy_above_hull_meV_per_atom": 0, "magnetic_order": "none"}, "notes_on_the_results": {"notes": ["With spin–orbit coupling the valence top is at a point near k = (0, 0.44, 0.41), so the holes' masses may differ from these.", "The remaining notes are on the crystal's structure and ground state.", "At its size, the gap in r²SCAN+rVV10 is typically 20 to 40% too narrow, by our tests, and can be under half the real one."]}, "run_times": {"this_property": ["r²SCAN+rVV10 single point with band energies (8 atoms, 72 k-points, bands at 36 k-points): 51 s on 4 vCPUs (Intel Xeon).", "r²SCAN+rVV10 single point with band energies, 5 runs (8 atoms, 72 k-points): from 17 s (bands at 209 k-points) to 57 s (bands at 251 k-points) on 16 vCPUs, summing to 3.7 min.", "BoltzTraP2, band interpolation and Boltzmann transport (8 atoms, 5 bands, 710 irreducible k-points): 15 s on 4 vCPUs (AMD EPYC).", "Together these used 64 vCPU-minutes."]}}